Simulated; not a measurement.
{"formula": "Ba2Sn0.111Zr0.889O4", "space_group": "I4/mmm", "property": "random alloy", "of": {"alloy": "Ba2Sn1-xZrxO4", "x": 0.889}, "method": {"name": "r²SCAN on a special quasirandom cell of 126 atoms, at 0 K and without the entropy of mixing; the gap is HSE06's without spin–orbit coupling, self-consistent on one k-point, plus what a dense mesh adds in the end members, and with degenerate band edges averaged", "program": "The DFT code, and icet 4.0 for the arrangement"}, "notes": ["In our tests two codes' mixing energies differed by up to 1.3 meV per atom, which here would be 0.09 eV in the interaction parameter.", "The cell holds only 2 Sn atoms, so it is a rough stand-in for a random alloy, above all for the bowing.", "The distances are means over each shared site's 6 nearest atoms.", "Coordinates of k are in the reciprocal axes of the conventional cell."], "caution": "Some of these results are doubtful; see the notes after them.", "values": {"band_gap_eV": 4.82, "band_gap_with_spin_orbit_eV": 4.82, "gap_type": "indirect", "valence_top_at": "near k = (0.32, 0, 0)", "conduction_bottom_at": "Γ", "least_direct_gap_eV": 5.08, "gaps_to_the_conduction_edge_at_other_points_eV": {"zone-boundary point k = (0, 0, 1)": 4.85}, "end_members_gaps_in_this_structure_eV": {"Ba2SnO4": 4.37, "Ba2ZrO4": 4.61}, "mixing_energy_meV_per_atom": -1.6, "interaction_parameter_eV_per_shared_site": -0.117, "formation_energy_eV_per_atom": -3.296, "density_g_per_cm3": 6.08, "volume_Å3_per_atom": 16.88, "volume_above_vegards_law_percent": 0.0, "mean_nearest_neighbour_distances_Å": {"Sn–O": 2.08, "Zr–O": 2.1}}, "structure": {"cell": {"a": 4.189, "c": 13.469}, "sites": [["Ba", "4e", 0, 0, 0.3527], [{"Sn": 0.111, "Zr": 0.889}, "2a", 0, 0, 0], ["O", "4c", 0, 0.5, 0], ["O", "4e", 0, 0, 0.157]], "relaxed_in": "r²SCAN", "starting_structure": "one between the relaxed Ba2SnO4 and Ba2ZrO4, both begun in the structure of Ba2SnO4, which is a measured one from the Crystallography Open Database"}, "ground_state": {"method": "r²SCAN", "program": "dft", "energy_above_hull_meV_per_atom": 0}, "notes_on_the_results": {"notes": ["The gap lies 0.2 eV above the line between the end members', and may be too wide by about as much, since so small a cell lacks the larger clusters that would narrow it. The bowing is in the same doubt.", "The structure is the supercell's average, in Ba2SnO4's symmetry, and the atoms lie up to 0.03 Å from its sites. A learned potential took the relaxation's first steps, and DFT finished it.", "The formation energy is relative to bcc Ba, ω-Zr (lower in r²SCAN than its usual form), grey Sn and O₂ molecules."], "on_the_method": {"known_error": "In our tests on crystals other than halides to which it gave 4 to 6 eV, HSE06 missed 14 measured band gaps by 0.4 eV on average, nearly always too narrow, and 28 edges of absorption by as much, either way."}}, "run_times": {"this_property": ["r²SCAN single point, 7 runs (7 atoms): from 2 s (75 k-points) to 14 s (144 k-points) on 4 vCPUs, summing to 59 s.", "r²SCAN relaxation, 2 runs (7 atoms, 72 k-points): 8 s (4 steps) and 9 s (5 steps) on 4 vCPUs.", "r²SCAN relaxation (126 atoms, 2×2×2 k-mesh, 4 steps): 1.8 min on 16 vCPUs (AMD EPYC).", "r²SCAN single point with band energies, 8 runs (7 atoms): from 4 s (72 k-points, bands at 10 k-points) to 11 s (72 k-points, bands at 54 k-points) on 4 vCPUs, summing to 54 s.", "r²SCAN single point with band energies (126 atoms, 1 k-point, bands at 8 k-points): 77 s on 16 vCPUs (AMD EPYC).", "r²SCAN+SOC single point with band energies, 3 runs (7 atoms): from 7 s (75 k-points, bands at 9 k-points) to 11 s (18 k-points, bands at 4 k-points) on 4 vCPUs, summing to 29 s.", "The learned potential PET-MAD, first guess at the structure, which DFT may not use (7 atoms): 10 s on 4 vCPUs (Intel Xeon).", "The learned potential PET-MAD, relaxations of the shaken end members, with the choice of their supercell (126 atoms): 41 s on 4 vCPUs (Intel Xeon).", "HSE06 single point with band energies, 4 runs (7 atoms, bands at 4 k-points): from 11 s (75 k-points) to 20 s (18 k-points) on 16 vCPUs (AMD EPYC), summing to 58 s.", "icet and the learned potential PET-MAD, search for a special quasirandom structure, and its relaxation to start DFT from (126 atoms): 35 s on 4 vCPUs (Intel Xeon).", "HSE06 single point with unfolded bands (126 atoms, 1 k-point, bands at 4 k-points): 34 min on 32 vCPUs (AMD EPYC).", "Together these used 19 vCPU-hours.", "Of these, the runs added for a random alloy's supercell (methods run: r²SCAN, a learned potential, HSE06, r²SCAN+SOC) used 19 vCPU-hours.", "A calculation may also rest on runs that weren't added for it.", "Its runs, timed or not, include those on its pure end members."]}}